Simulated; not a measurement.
{"formula": "BaGaAlO4", "space_group": "C2", "property": "lattice thermal conductivity", "of": {"temperature_K": 300}, "method": {"name": "the phonons' Boltzmann equation with three-phonon, four-phonon and isotope scattering, and wave-like tunnelling between branches, on forces from r²SCAN", "program": "The DFT code, phono3py 4.13 and FourPhonon 1.3, with our own scripts for the force constants", "known_error": "In our tests near 300 K, some in PBEsol, crystals that were too anharmonic for this method or had imaginary modes came out at 0.3 to 4 times the measured value."}, "notes": ["Ga and Al are ordered here on sites with like surroundings, over which a real sample may mix them at random. The conductivity is the ordered model's. Scattering by disorder is left out, so the disordered alloy's may be several times lower, above all where it mixes unlike masses.", "An element's sites are numbered in the order in which the structure lists them.", "Wavevectors q are in the reciprocal axes of the conventional cell.", "The remaining notes are on the crystal's structure and ground state.", "The gap in r²SCAN is typically 20 to 30% too narrow, by our tests."], "caution": "Some of these results are doubtful; see the notes after them.", "values": {"conductivity_W_per_m_K": null}, "structure": {"cell": {"a": 9.173, "b": 5.259, "c": 8.917, "beta": 91.87}, "sites": [["Ba", "4c", 0.008, 0, 0.24], ["Ga", "4c", 0.1656, 0.47, 0.5551], ["Al", "4c", 0.1669, 0.522, 0.9451], ["O", "2a", 0, 0.6476, 0], ["O", "2b", 0, 0.2884, 0.5], ["O", "4c", 0.1657, 0.5815, 0.7507], ["O", "4c", 0.1797, 0.7475, 0.435], ["O", "4c", 0.1829, 0.194, 0.9803]], "relaxed_in": "r²SCAN", "starting_structure": "a calculated one from the Alexandria database"}, "ground_state": {"method": "r²SCAN", "program": "dft", "energy_above_hull_meV_per_atom": 14, "magnetic_order": "none"}, "notes_on_the_results": {"notes": ["The conductivity isn't settled, since the calculation gives its phonons a mean width of 8.5% of their frequencies, which is too wide for the method, whose limit is 8%. That width may be the method's error, since the crystal has stiff bonds, with phonons up to 902 cm⁻¹, and where such bonds swing, as in a molecular ion, this method can overstate four-phonon scattering. Without four-phonon scattering, whose calculated rates are unsure once they are so high, the mean width would be 5.3%. The fitted force constants give no imaginary phonon.", "The solution itself came to 1.23 W/(m K), as a mean over directions. That and the figures below may be far off, and count as no values. In our tests, crystals that were too anharmonic mostly came out at 0.4 to 0.9 times their measured conductivities, but CuI at 4 times. The force constants were fitted to the forces in 142 randomly displaced supercells, with Born charges found by perturbation theory with r²SCAN.", "By direction, the solution came to 1.24 W/(m K) along a, 1.27 along b and 1.16 along c, and its principal values are 1.13, 1.27 and 1.28. The lowest lies 29° from c.", "The heat capacity is 2.01 MJ/(m³ K). In displacements as large as classical thermal motion's, the cubic forces are 16% of the harmonic ones. The strongest bonds set that figure, which says little of a loosely held atom. Over all the modes, most of which carry little heat, the phonons' widths are on average 8.5% of their frequencies, and would be 5.3% without four-phonon scattering. Four-phonon collisions make 26% of the scattering of those that carry the heat.", "Half of the heat is carried by phonons below 61 cm⁻¹, and nine tenths below 460, in a spectrum that reaches 902. Half is carried by free paths of over 1.4 nm, in modes that hold 2.4% of the heat capacity. Half is carried by phonons that are faster than 2.3 km/s, and half by those that live longer than 0.74 ps. These medians follow whichever modes still carry the heat, so more scattering can raise them.", "By frequency, in steps of 100 cm⁻¹ from zero, the shares of the heat are 56, 16, 12, 6, 3 and 3%, with 5% above 600. By branch, counted from the lowest at each wavevector, the first 6 carry 18, 21, 12, 1, 2 and 1%, and the other 36 together 45%.", "These are the 8 modes with the largest shares of the heat on this mesh of 550 wavevectors, each with its number of equivalent wavevectors, its frequency, speed and lifetime, and their joint share: branch 1 at q = (1/5, 0, 0), ×2, 20 cm⁻¹, 2.8 km/s, 28 ps, 4.1%; branch 2 at q = (1/5, 1/11, 0), ×4, 30 cm⁻¹, 3.2 km/s, 12 ps, 3.8%; branch 3 at q = (0, 1/11, 0), ×2, 30 cm⁻¹, 4.9 km/s, 11 ps, 3.6%; branch 2 at q = (1/5, 0, 0), ×2, 22 cm⁻¹, 3.0 km/s, 18 ps, 3.3%; branch 3 at q = (1/5, 0, 0), ×2, 37 cm⁻¹, 4.9 km/s, 4.9 ps, 2.3%; branch 2 at q = (0, 0, 1/5), ×2, 25 cm⁻¹, 3.1 km/s, 9.8 ps, 2.0%; branch 1 at q = (1/5, 1/11, 0), ×4, 22 cm⁻¹, 2.3 km/s, 10 ps, 1.7%; branch 2 at q = (0, 1/11, 0), ×2, 19 cm⁻¹, 3.3 km/s, 11 ps, 1.7%. The modes nearest Γ also stand for the longer waves that the mesh misses, so their shares, and those of the lowest frequencies, depend on the mesh. The four-phonon rates are sampled at random, so the lifetime and share of a mode that is scattered mostly that way can be far off.", "It would be 25% higher without four-phonon scattering, the same with one isotope of each element, and the same by relaxation times, which treat every collision as resisting the flow. Tunnelling between modes gives 42% of it, or 0.52 W/(m K), which is left out of the shares of the heat above. Our own correction for the longest sound waves, which phono3py's mesh samples poorly, gives 8% of the conductivity. In grains of 100 nm, whose walls scatter every phonon, it is 1.14 W/(m K), or 93% as much. That includes 0.52 W/(m K) of tunnelling, which was calculated again with the walls' scattering added to the modes' widths. Of the heat in those grains, tunnelling aside, half is carried below 102 cm⁻¹ and nine tenths below 487, and the lowest three branches carry 44%. With tunnelling, the conductivity within such a grain is 1.12 W/(m K) along a, 1.19 along b and 1.11 along c. Tunnelling isn't calculated again for the mean values without four-phonon scattering and with one isotope of each element, but is held at 0.52 W/(m K).", "By the fitted force constants, the lowest optical mode at Γ is 66 cm⁻¹, with 52% of its kinetic energy on Ba, 34% on O (28% on O4) and 11% on Ga; and the lowest mode of the waves that double the cell, at q = (1/2, 1/2, 0), is 21 cm⁻¹, with 48% of its kinetic energy on Ba, 39% on O (20% on O3) and 10% on Ga. Under 40 cm⁻¹ the fit can be off by tens of cm⁻¹, and can hide a weak instability. A mode can be low because its atoms are heavy, so these shares needn't show which atom is held most loosely.", "At 300 K its phonons are strongly damped. Heat then also shifts their frequencies, which is left out, and can change the value by a third or more. The widths and the four-phonon share may be too high, and the conductivity too low, since the crystal has stiff bonds, with phonons up to 902 cm⁻¹, and where such bonds swing, as in a molecular ion, this method can overstate four-phonon scattering.", "A separate calculation of its harmonic spectrum, by frozen waves, found no imaginary mode at its own wavevectors."]}, "run_times": {"this_property": ["Drawing of randomly displaced supercells: 3 s on 4 vCPUs (AMD EPYC).", "r²SCAN single point, 104 runs: from 6 s (56 atoms, 6 k-points) to 15 s (70 atoms, 6 k-points) on 16 vCPUs (AMD EPYC), summing to 18 min.", "r²SCAN single point, 42 runs: from 14 s (42 atoms, 6 k-points) to 21 s (42 atoms, 2×2×2 k-mesh) on 4 vCPUs (AMD EPYC), summing to 12 min.", "r²SCAN DFPT permittivity and Born charges with their ground state (14 atoms, 50 k-points, further k-points of its own for the field's response): 17 s on 16 vCPUs (AMD EPYC).", "phono3py and FourPhonon, phonon Boltzmann transport with three-phonon scattering and randomly sampled four-phonon processes, after a fit of force constants to given forces (14 atoms, 550 three-phonon q-points): 8.1 min on 16 vCPUs (AMD EPYC).", "Together these used 7.7 vCPU-hours."]}}